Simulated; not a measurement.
{"formula": "CsRbNaBi", "space_group": "P-3m1", "property": "spin–orbit splittings at the band edges", "method": {"name": "r²SCAN with spin–orbit coupling", "program": "dft", "known_error": "In our tests on 11 semiconductors with no atom heavier than tellurium, r²SCAN's split-off energies were typically 5% under the measured ones (in Carrier and Wei, arXiv:cond-mat/0403409), while its gaps are usually too narrow, and its spin splittings have had only one test against measurement (Sakano et al., arXiv:1205.3005)."}, "notes": ["The bands, and so the gap, were made self-consistent with spin–orbit coupling, with no atom moved.", "The remaining notes are on the crystal's structure and ground state.", "Without spin–orbit coupling, the gap in r²SCAN+rVV10 of a compound of Pb, Bi or Po can be far wider than the real one, as it is in PbTe and Bi₂Te₃.", "With spin–orbit coupling a gap in r²SCAN+rVV10 is usually too narrow, so it needn't be nearer the real one than the gap without."], "structure": {"cell": {"a": 5.822, "c": 12.124}, "sites": [["Cs", "2d", "1/3", "2/3", 0.0882], ["Rb", "2d", "1/3", "2/3", 0.4167], ["Na", "2c", 0, 0, 0.2646], ["Bi", "2d", "1/3", "2/3", 0.7404]], "relaxed_in": "r²SCAN+rVV10", "starting_structure": "a calculated one from the Open Quantum Materials Database"}, "values": {"r²SCAN_gap_without_the_coupling_eV": 0.45, "r²SCAN_gap_with_the_coupling_eV": 0.0}, "ground_state": {"method": "r²SCAN+rVV10", "program": "dft", "energy_above_hull_meV_per_atom": 3, "magnetic_order": "none"}, "notes_on_the_results": {"notes": ["With the coupling any gap is under 0.05 eV in this functional, so there are no band edges to tell of."]}, "run_times": {"this_property": ["r²SCAN single point, 2 runs (8 atoms): 5 s (36 k-points) and 6 s (144 k-points) on 4 vCPUs (AMD EPYC).", "r²SCAN single point with band energies (8 atoms, 81 k-points, bands at 76 k-points): 9 s on 16 vCPUs (Intel Xeon).", "r²SCAN single point with band energies (8 atoms, 81 k-points, bands at 4 k-points): 6 s on 4 vCPUs (AMD EPYC).", "r²SCAN+SOC single point with band energies (8 atoms, 75 k-points, with a search for the band edges over many further k-points): 12 s on 16 vCPUs (Intel Xeon).", "Together these used 6.7 vCPU-minutes."]}}